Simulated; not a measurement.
{"material": "amorphous SiO₂/largely crystalline HfO₂ with an oxide layer of 50% V and 50% Y, at 3.6×10¹⁴ cations/cm²", "family": "thinner and thicker dipole layers between amorphous silica and largely crystalline hafnia", "design": {"dopant": "V", "codopant": "Y", "share": 50, "cations": 4}, "added_cations_1e14_per_cm2": {"V": 1.81, "Y": 1.81}, "method": "Learned potentials made this structure. NEP89 quenched the two films, and PET-MAD relaxed them, and then, with every mass set to 25 u, melted the middle of the stack at 5000 K, held it at 3200 K for 4.5 ps, cooled it to 1400 K in 9 ps and then to 100 K, and relaxed it. r²SCAN at 500 eV (PAW, Γ point, dipole correction) then relaxed it for up to 12 steps, towards 0.12 eV/Å. Atoms tagged 0 stayed where the potentials put them, and those tagged 2 moved as one body. The undoped stacks' and crystalline oxides' values were calculated beforehand in the DFT code, with the same PAW files. A threshold shift is the vacuum step of a blank, which is the same stack with a layer of HfO₂, less this stack's. The blank's layer has as many cations as this one. What HSE06 adds to the blank is taken from a blank with eight. No cell was tested for whether bonds still join the silica to the hafnia.", "check_against_measurements": "At this dose the method failed its check. With La, Al and Y, mean shifts from the blank were 0.165 V off, where predicting no shift gives 0.166, though the three came out in the measured order. From the stack with no layer, which wasn't the check's zero, they were 0.05 V off. The measured values were interpolated or scaled from other doses, and the other elements and quantities are unchecked at this one. No measured shift was compared for V. Measured with Y alone, in other stacks: −0.14 V for 0.1 nm of its oxide, and −0.22 V for 0.7 nm (Zheng et al., IEEE Transactions on Electron Devices, 2022).", "limits": "There is no silicon channel, gate metal or fixed charge, and the layer was put at the interface by hand. The potentials have no explicit long-range electrostatics. PET-MAD's energies favour large dipoles more than r²SCAN's do, so it probably exaggerates differences between layers. The slab's free faces can set its gap. The melt's height is fixed by an assumed volume for each oxide, which the added thickness mostly repeats.", "note": "This is one small glass. Its step scatters from glass to glass by 0.6 to 1.2 V, depending on the layer, so only the mean of many is a prediction. A state's shares are as the DFT code divides it among the atoms, and another division would give other shares.", "zero_of_the_shifts": "The blank only adds HfO₂ to HfO₂, which should shift nothing, yet its vacuum step lies 0.21 ± 0.05 V from that of the stack with no layer, for an unknown cause. So the zero of these shifts is unsure by about that much, and those from the blank were mostly more negative than the measured ones. This layer's mean shift is negative from the blank and positive from the stack with no layer, so the calculation doesn't show which way it moves a threshold.", "threshold_shift_of_all_cells_V": {"mean": -0.202, "standard_error": 0.075, "cells": 128, "mean_from_the_stack_with_no_layer": 0.011}, "r2SCAN": {"vacuum_step_hafnia_less_silica_eV": -1.133, "slab_gap_eV": 2.212, "highest_filled_state_shares": {"Si": 0.0, "O": 0.94, "Hf": 0.06, "Y": 0.0, "V": 0.0}, "lowest_empty_state_shares": {"Si": 0.01, "O": 0.28, "Hf": 0.01, "Y": 0.01, "V": 0.69}, "threshold_shift_V": -1.035, "largest_force_left_eV_per_angstrom": 0.055, "dopants": {"V": {"effective_coordination_number": 4.19, "oxygen_bond_angstrom": 1.744, "share_of_its_oxygens_on_Si": 0.22, "share_of_its_oxygens_on_Hf": 0.56}, "Y": {"effective_coordination_number": 5.43, "oxygen_bond_angstrom": 2.29, "share_of_its_oxygens_on_Si": 0.56, "share_of_its_oxygens_on_Hf": 0.33}}, "Si_O_Si_bridges": 43, "oxygens_on_one_Si": 10, "O_O_bonds": 0}, "structure_from_the_learned_potentials": {"cell_angstrom": [10.5, 10.5, 29.0], "elements": "Si Si O O Si O Si O Si Si O O O O O O Si O O Si O O Si O O O O O Si O O O O Si O O Si Si O O Si O Si Si O O Si Si O O O O O O Si O O O O O O O Si O O Si O Si Si O O Si O O O O O O Hf O Hf O O O Hf O O O O O O O Hf O O Hf O O O Hf O Hf Hf Hf Hf O Hf O Hf Hf O Hf O O O O O Hf O O Hf Hf O O Hf Hf O O O O O O O O O Hf Hf O O O Hf O Hf Hf O O O O O Y V O Y O O V", "tags": "010100001110000111011110010011111110011000011100010101100011100111101110222111122111211111221222111121221221211221212112212121111211122211211112111111111111", "positions_angstrom": [[4.026, 0.804, 6.42], [5.944, 4.724, 12.282], [7.85, 9.579, 5.574], [8.232, 6.655, 10.073], [6.425, 9.243, 6.332], [7.815, 1.216, 8.788], [9.622, 6.257, 6.249], [5.628, 2.714, 9.067], [6.083, 8.939, 10.58], [3.109, 4.447, 11.827], [2.009, 5.613, 11.836], [0.784, 2.546, 5.729], [5.471, 4.987, 5.78], [0.204, 5.222, 5.549], [9.85, 6.064, 7.868], [4.64, 9.729, 10.297], [6.918, 2.086, 9.815], [1.971, 10.158, 9.993], [6.724, 6.075, 7.841], [6.717, 6.301, 9.514], [10.334, 4.347, 9.88], [3.757, 4.146, 10.411], [9.262, 3.819, 10.923], [9.876, 7.841, 5.902], [8.093, 5.905, 5.74], [3.075, 0.485, 14.884], [2.8, 4.302, 5.668], [1.184, 4.244, 7.742], [9.025, 6.715, 11.504], [6.531, 1.165, 11.093], [1.551, 6.31, 9.352], [2.752, 2.186, 9.168], [10.38, 8.08, 17.625], [4.03, 3.253, 9.099], [6.193, 5.249, 10.726], [3.598, 0.368, 7.953], [8.024, 10.09, 8.697], [1.57, 6.846, 10.883], [6.098, 8.682, 12.144], [4.524, 2.376, 6.264], [1.084, 0.961, 6.032], [5.212, 10.276, 5.948], [9.383, 9.387, 6.144], [4.199, 8.072, 15.675], [9.023, 5.067, 11.945], [2.331, 3.084, 12.306], [1.238, 4.073, 6.13], [2.177, 0.593, 8.742], [4.113, 4.438, 7.921], [6.245, 3.156, 12.478], [6.049, 7.687, 5.933], [5.789, 7.584, 9.723], [2.629, 0.649, 5.552], [7.629, 9.47, 10.157], [6.471, 1.556, 12.686], [6.734, 9.429, 7.934], [9.28, 9.691, 7.749], [1.032, 0.646, 7.62], [7.947, 3.28, 10.227], [10.024, 2.659, 11.775], [2.682, 7.984, 11.077], [10.432, 10.447, 5.451], [4.257, 4.004, 6.363], [5.262, 0.731, 13.413], [6.739, 5.536, 13.418], [3.168, 9.519, 10.926], [0.044, 7.236, 11.229], [0.467, 5.274, 8.762], [3.922, 10.352, 13.684], [4.62, 6.568, 15.196], [3.045, 10.294, 12.331], [6.55, 6.152, 6.247], [5.48, 9.879, 22.737], [7.946, 8.46, 21.395], [2.93, 10.003, 22.851], [2.98, 8.089, 16.753], [10.32, 5.286, 17.516], [0.352, 1.233, 20.944], [8.969, 1.359, 15.112], [10.453, 10.03, 22.894], [9.782, 1.456, 22.541], [5.146, 4.281, 17.487], [0.141, 8.281, 20.781], [5.69, 3.413, 15.215], [9.549, 4.794, 22.408], [4.548, 9.906, 18.311], [7.141, 9.771, 19.252], [2.455, 1.59, 17.579], [0.276, 3.038, 19.26], [0.174, 5.041, 20.769], [3.042, 6.66, 22.778], [7.97, 4.608, 21.224], [3.856, 1.271, 18.981], [0.545, 3.119, 22.687], [8.415, 6.486, 22.868], [6.702, 10.064, 21.168], [8.476, 3.287, 15.402], [2.034, 10.252, 19.238], [3.388, 3.137, 19.467], [1.236, 6.56, 17.099], [5.51, 1.404, 20.932], [3.595, 8.29, 18.911], [4.185, 8.342, 22.289], [1.875, 3.115, 21.162], [6.408, 10.103, 17.424], [2.698, 8.369, 20.875], [1.586, 10.066, 21.244], [7.837, 1.228, 13.465], [4.237, 1.156, 22.541], [0.504, 1.175, 18.576], [0.127, 6.993, 15.382], [9.607, 8.135, 22.446], [0.355, 6.546, 22.75], [7.49, 0.998, 16.398], [2.775, 4.907, 20.934], [7.897, 3.677, 18.281], [5.762, 1.846, 23.549], [3.909, 5.052, 18.855], [5.555, 1.582, 17.882], [8.632, 3.066, 23.25], [6.911, 6.434, 21.351], [9.357, 4.669, 19.063], [8.021, 0.976, 21.82], [8.068, 8.779, 17.237], [4.304, 5.043, 22.443], [4.215, 4.605, 15.635], [8.38, 6.585, 19.604], [0.312, 4.324, 13.757], [2.08, 6.702, 19.076], [3.461, 3.12, 22.612], [9.678, 10.382, 19.091], [4.764, 6.835, 18.568], [8.072, 7.064, 15.441], [5.533, 6.872, 22.725], [2.715, 1.251, 21.02], [1.668, 6.57, 21.18], [6.714, 2.956, 16.858], [5.193, 8.504, 20.579], [5.993, 4.399, 23.229], [5.316, 5.193, 20.691], [1.919, 1.79, 15.698], [2.794, 5.221, 17.087], [8.932, 8.554, 19.04], [6.822, 2.913, 22.31], [8.513, 7.348, 12.854], [5.607, 8.801, 16.087], [4.355, 4.885, 12.768], [9.391, 9.593, 15.123], [2.675, 3.446, 15.069], [8.843, 5.304, 14.378], [9.349, 8.16, 15.974], [4.091, 8.786, 14.171], [6.513, 7.691, 13.914], [0.041, 1.381, 16.603], [0.457, 1.66, 14.098], [0.736, 2.957, 12.998]]}, "structure_after_r2SCAN": {"cell_angstrom": [10.5, 10.5, 29.0], "elements": "Si Si O O Si O Si O Si Si O O O O O O Si O O Si O O Si O O O O O Si O O O O Si O O Si Si O O Si O Si Si O O Si Si O O O O O O Si O O O O O O O Si O O Si O Si Si O O Si O O O O O O Hf O Hf O O O Hf O O O O O O O Hf O O Hf O O O Hf O Hf Hf Hf Hf O Hf O Hf Hf O Hf O O O O O Hf O O Hf Hf O O Hf Hf O O O O O O O O O Hf Hf O O O Hf O Hf Hf O O O O O Y V O Y O O V", "tags": "010100001110000111011110010011111110011000011100010101100011100111101110222111122111211111221222111121221221211221212112212121111211122211211112111111111111", "positions_angstrom": [[4.026, 0.804, 6.42], [5.973, 4.854, 12.326], [7.85, 9.579, 5.574], [8.223, 6.745, 10.06], [6.425, 9.243, 6.332], [7.815, 1.216, 8.788], [9.622, 6.257, 6.249], [5.628, 2.714, 9.067], [6.063, 8.97, 10.577], [3.14, 4.486, 11.844], [2.029, 5.641, 11.809], [0.784, 2.546, 5.729], [5.471, 4.987, 5.78], [0.204, 5.222, 5.549], [9.85, 6.064, 7.868], [4.634, 9.777, 10.303], [6.943, 2.127, 9.809], [1.971, 10.176, 10.002], [6.724, 6.075, 7.841], [6.715, 6.346, 9.513], [10.354, 4.393, 9.921], [3.777, 4.124, 10.435], [9.238, 3.892, 10.936], [9.876, 7.841, 5.902], [8.093, 5.905, 5.74], [3.081, 0.78, 14.848], [2.8, 4.302, 5.668], [1.184, 4.244, 7.742], [9.02, 6.798, 11.49], [6.602, 1.275, 11.144], [1.554, 6.328, 9.336], [2.751, 2.191, 9.16], [10.377, 8.377, 17.712], [4.033, 3.254, 9.105], [6.208, 5.321, 10.748], [3.598, 0.368, 7.953], [8.024, 10.09, 8.697], [1.582, 6.876, 10.866], [6.069, 8.724, 12.142], [4.524, 2.376, 6.264], [1.084, 0.961, 6.032], [5.212, 10.276, 5.948], [9.383, 9.387, 6.144], [4.244, 8.348, 15.771], [8.963, 5.154, 11.934], [2.349, 3.155, 12.398], [1.238, 4.073, 6.13], [2.177, 0.593, 8.742], [4.113, 4.438, 7.921], [6.34, 3.301, 12.537], [6.049, 7.687, 5.933], [5.77, 7.623, 9.708], [2.629, 0.649, 5.552], [7.609, 9.503, 10.165], [6.524, 1.696, 12.727], [6.734, 9.429, 7.934], [9.28, 9.691, 7.749], [1.032, 0.646, 7.62], [7.964, 3.347, 10.165], [9.986, 2.754, 11.828], [2.682, 8.025, 11.101], [10.432, 10.447, 5.451], [4.257, 4.004, 6.363], [5.276, 0.889, 13.402], [6.726, 5.718, 13.458], [3.168, 9.562, 10.954], [0.054, 7.263, 11.213], [0.467, 5.274, 8.762], [3.917, 10.55, 13.696], [4.67, 6.833, 15.31], [3.058, 10.381, 12.336], [6.55, 6.152, 6.247], [5.487, 10.232, 22.842], [7.952, 8.813, 21.5], [2.937, 10.356, 22.956], [3.017, 8.393, 16.844], [10.353, 5.615, 17.645], [0.35, 1.582, 21.047], [8.989, 1.618, 15.213], [10.46, 10.384, 22.998], [9.788, 1.81, 22.646], [5.197, 4.596, 17.598], [0.146, 8.632, 20.888], [5.69, 3.677, 15.322], [9.556, 5.147, 22.513], [4.572, 10.236, 18.418], [7.178, 10.124, 19.352], [2.515, 1.897, 17.639], [0.303, 3.376, 19.354], [0.182, 5.388, 20.875], [3.048, 7.014, 22.883], [7.977, 4.961, 21.329], [3.894, 1.616, 19.069], [0.552, 3.472, 22.792], [8.421, 6.839, 22.973], [6.708, 10.418, 21.272], [8.494, 3.546, 15.458], [2.069, 10.596, 19.346], [3.4, 3.473, 19.575], [1.267, 6.878, 17.208], [5.516, 1.757, 21.037], [3.593, 8.639, 19.019], [4.192, 8.696, 22.394], [1.882, 3.468, 21.266], [6.428, 10.401, 17.525], [2.704, 8.723, 20.98], [1.593, 10.419, 21.349], [7.855, 1.374, 13.569], [4.244, 1.51, 22.646], [0.549, 1.516, 18.654], [0.183, 7.303, 15.481], [9.614, 8.488, 22.55], [0.361, 6.899, 22.854], [7.533, 1.288, 16.52], [2.782, 5.261, 21.039], [7.941, 3.991, 18.366], [5.769, 2.2, 23.654], [3.962, 5.372, 18.954], [5.589, 1.897, 17.978], [8.639, 3.419, 23.354], [6.918, 6.788, 21.456], [9.373, 5.0, 19.178], [8.027, 1.329, 21.925], [8.062, 9.041, 17.332], [4.311, 5.397, 22.548], [4.234, 4.878, 15.759], [8.403, 6.925, 19.711], [0.311, 4.501, 13.748], [2.059, 7.084, 19.176], [3.468, 3.474, 22.717], [9.739, 10.703, 19.152], [4.768, 7.178, 18.718], [8.112, 7.295, 15.491], [5.54, 7.226, 22.83], [2.722, 1.605, 21.125], [1.675, 6.923, 21.285], [6.753, 3.249, 16.951], [5.201, 8.873, 20.69], [6.0, 4.752, 23.334], [5.336, 5.513, 20.805], [1.95, 2.052, 15.76], [2.83, 5.538, 17.212], [8.946, 8.894, 19.135], [6.829, 3.266, 22.415], [8.549, 7.457, 12.852], [5.629, 9.104, 16.179], [4.375, 4.973, 12.772], [9.406, 9.848, 15.233], [2.68, 3.734, 15.205], [8.872, 5.533, 14.396], [9.361, 8.412, 16.075], [4.098, 9.017, 14.259], [6.542, 7.868, 13.956], [0.074, 1.694, 16.683], [0.462, 1.861, 14.174], [0.717, 3.104, 13.023]]}, "run_times": ["melt and quench of 2 cells with the learned potential PET-MAD, 64 runs (156 atoms): 1,928 to 7,287 s each on 4 vCPUs (AMD EPYC, Intel Xeon).", "r²SCAN relaxation, 128 runs (156 atoms): 80 to 894 s each on 16 vCPUs (AMD EPYC, Intel Xeon).", "HSE06 single point, 4 runs (156 atoms): 507 to 569 s each on 16 vCPUs (AMD EPYC)."]}